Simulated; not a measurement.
{"formula": "SrZn2Ga2", "space_group": "I4/mmm", "property": "Bader charges", "method": {"name": "r²SCAN, with Bader's analysis of the density", "program": "our DFT code", "known_error": "In our tests on over 100 crystals, our DFT code's and VASP's mean charges of an element differed by 0.01 e in the median, and by about 0.3 e at most, in perchlorates, where our DFT code's match a calculation with all the electrons."}, "notes": ["A Bader charge is not an oxidation state: in a salt it's usually smaller, and in an alloy it also counts how the atoms share the space.", "Our own script averages the atoms' charges, and gives any maximum of the density on a bond between two like atoms of a non-metal or metalloid to those atoms.", "Electrons between the atoms, as in an electride, count as an atom's unless the density has a maximum there."], "values": {"mean_charges_e": {"Sr": 1.36, "Zn": -0.4, "Ga": -0.28}, "mean_basin_volumes_Å3": {"Sr": 19.1, "Zn": 19.8, "Ga": 21.1}}, "structure": {"cell": {"a": 4.281, "c": 11.012}, "sites": [["Sr", "2a", 0, 0, 0], ["Zn", "4e", 0, 0, 0.3853], ["Ga", "4d", 0, 0.5, 0.25]], "relaxed_in": "r²SCAN", "starting_structure": "a calculated one from the Open Quantum Materials Database"}, "ground_state": {"method": "r²SCAN", "program": "our DFT code", "energy_above_hull_meV_per_atom": 38, "magnetic_order": "none"}, "notes_on_the_results": {"notes": ["The remaining notes are on the crystal's structure and ground state.", "The crystal lies 38 meV per atom above another structure of this formula, one built by analogy with a form of SrCd₂Ga₂, in space group I4/mmm too but with its atoms arranged differently."]}, "run_times": {"this_property": ["Our DFT code, r²SCAN single point with Bader charges (5 atoms, 864 k-points): 8 s on 4 vCPUs (AMD EPYC)."]}}